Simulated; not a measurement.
{"defect": "a vacancy of O", "place": "3.3 Å into the amorphous Al₂SiO₅ from interface 1, the Ga face, (0001), of GaN under Al₂SiO₅", "stack": "Al₂SiO₅ on GaN(0001)", "series": ["the O vacancy in a stack of Al₂SiO₅ on GaN(0001), by its depth at interface 1, the Ga face, (0001), of GaN under Al₂SiO₅"], "model": "The clean cell has 275 atoms and is 11.5 × 11.5 Å in the plane. It repeats 13 Å of GaN and 11 Å of amorphous Al₂SiO₅, with no vacuum. The cell is a periodic stack of 13 Å of GaN(0001), at its own r²SCAN lattice in the plane, and 11 Å of amorphous Al₂SiO₅, of about 2.8 g/cm³. The channel's two faces have 14 Ga–O, 7 N–Al, 5 N–Si, 3 N–H and 1 Ga–H bonds. The film has just enough oxygen to close every shell. The learned potentials NEP89 and PET-MAD melted the film and cooled it over about 110 ps, with restraints that kept the faces' chosen bonds, the layers and a small dipole, and kept it from crystallising. It was chosen from several such quenches for a clean gap and a weak field in the channel, in r²SCAN. r²SCAN made and undid 12 defects in it, to let it settle, and relaxed its atoms and its period. A real interface has many local structures, and this is only one model.", "method": "Plane-wave PAW DFT in our DFT code, with waves that fade out about a cutoff of 510 eV and end at 561, the one k-point (¼, ¼, ¼) and 0.01 eV of Gaussian smearing. The meta-GGA r²SCAN and the screened hybrid HSE06 each relaxed all the atoms, at a fixed lattice. The learned potential PET-MAD, which knows no charge, relaxed 50 starts near this site and proposed 16 forms. Rough neutral single points, and then the relaxed states' orbitals, suggested which charges could be stable with the Fermi level between about -0.8 and 4.8 eV on HSE06's scale below. No charge past ±4 was tried, nor past ±2 in a cell that differs from the clean one only by an O atom or an added H. r²SCAN relaxed the likeliest forms, and some that were built by rule, with the charge +2, +1 or 0. In each charge that it held, it also relaxed any new form among the lowest two that another learned potential found from those forms and 32 or more distortions. That search had two rounds, whose starts and forms are counted together, repeats included. The second had more and other distortions, and handed up to twice as many forms to r²SCAN. HSE06 relaxed the lowest of them and further starts, with the charge +2, +1 or 0. Each charge's lowest state was then solved again, in every functional, with a free spin and a search for lower electronic states. A charge counts only if it stays at the defect. Its periodic images are removed by this study's own solution of Komsa and Pasquarello's model, with a Gaussian charge and a fitted dipole between layers of calculated permittivity, lined up at the far atoms. As a check, HSE06 relaxed each state again in a cell of twice the area, without that search. A layer's band edges are calculated apart, in the same functional on a k-mesh, and lined up by the potential at its inner atoms. They are the bulk material's, and lack a thin layer's confinement, though a monolayer's are those of the lone sheet. A crystal's have r²SCAN's shift from spin–orbit coupling, which nothing else has, and a glass's lie in the tails of its bands. No energy has vibrations or temperature.", "known_errors": "Against 10 measured levels of dangling bonds at Si and SiC under SiO₂, HSE06 was 0.58 eV off on average (28% of the gap). That failed our check, as it did no better between like cases than predicting no change. On Si its +1/0 levels were on average 0.31 eV too low (28%), and its 0/−1 levels 0.13 eV too high (12%). On SiC those of a C adatom over a second-layer C, which may not be the measured centre, were 2.01 eV too high (62%). On the hollow site, which was tried afterwards, its +1/0 level was 0.43 eV too low (13%), and its 0/−1 level 0.92 eV too high (28%). Against 46 measured levels of main-group defects in bulk crystals, placed in the middle of such stacks' channels, HSE06 gave a value for 43, and was 0.13 eV off on average (7% of the gap). That missed our marks, but beat predicting no change between like cases. Against 24 measured levels of transition metals placed likewise, HSE06 was 0.18 eV off on average (13% of the gap). That passed our check. Against 9 measured levels in insulators, which are less surely assigned, HSE06 gave a value for 7, and was 0.54 eV off on average (8% of the insulator's calculated gap), mostly too low. That missed our marks, but beat predicting no change between like cases. Against 36 measured valence offsets at insulators, HSE06 was 0.73 eV off on average (36% of their size), mostly too low. That missed our marks, but beat predicting no change between like cases. HSE06's isotropic hyperfine couplings were a median of 22% from 9 measured ones. That missed our marks, but beat predicting no change between like cases. A 4×4 k-mesh moved r²SCAN's formation energies of seven defects by up to 0.03 eV (about 1%) in a stack on Si that is 12 Å wide, and a Si vacancy's by 0.18 eV (about 5%) in one of 11 Å. The search for forms had one round unless the method says two, and it can miss a lower one, above all in a glass. After one round, a harder search put some charge over 0.1 eV lower in r²SCAN in 18 of 70 random defects, by 0.55 eV on average (19% of those formation energies) and up to 1.3. After two, a third round did so in 8 of 50 others, by 0.47 eV on average (23% of those formation energies) and up to 1.0. A state with fewer than two unpaired electrons had our DFT code's light search for lower electronic states, and its standard one lowered none of 180 such states. In 139 defects, VASP's r²SCAN levels on the same structures differed by 0.02 eV on average (0.8% of the first layer's HSE06 gap).", "notes": ["In HSE06 these atoms have left their sites in the clean stack, by up to 1.7 Å: in charge +2, Si255. The energies and levels of such a charge include that rearrangement.", "A cell of twice the area moves HSE06's energy of charge +2 by +0.19 eV, so the values aren't converged to better than that.", "No vacancy was annealed. An ionic glass can close up around an ionised one, so charge +2 may reach lower forms, which would raise its levels. In two bulk cells of amorphous IGZO, anneals gained 0.5 to 0.9 eV, though much of that may have been the glass's own ageing.", "The defect may have further levels in its own layer's wider gap, since a charge whose orbital lies in the bands of GaN can't be kept on it here.", "At a level outside the gap of GaN, one of the two charges would in time give its carrier to those bands. It stays at the defect here, since this thin cell's gap is wider or its own atoms hold it."], "conventions": "Edges, levels and orbitals count from each functional's own valence edge of GaN, where that layer comes nearest to the defect. A formation energy has the Fermi level there, and exchanges atoms with O₂ molecules. Atoms keep their numbers in the clean stack. The near atoms' places count from the defect's centre, with z across the layers. Each is at its periodic image nearest that, so a bond may cross the cell's edge. An IAO charge is an atom's charge in our DFT code's intrinsic atomic orbitals. A distortion includes any shift of whole layers against each other, which so small a cell can exaggerate.", "the_site_in_the_clean_stack_in_HSE06": {"atoms": [{"atom": "O267", "bonds_angstrom": ["Si 1.672", "Al 1.849", "Al 1.875"], "bond_angles_degrees": [99.6, 115.6, 142.3], "iao_charge": -0.88}], "distances_between_its_neighbours_angstrom": [2.69, 3.15, 3.36]}, "band_edges_eV": {"HSE06": {"GaN": {"valence": 0.0, "conduction": 3.21}, "amorphous Al₂SiO₅": {"valence": -0.83, "conduction": 4.88}}, "HISS": {"GaN": {"valence": 0.0, "conduction": 4.06}, "amorphous Al₂SiO₅": {"valence": -1.07, "conduction": 5.69}}, "TASK": {"GaN": {"valence": 0.0, "conduction": 3.11}, "amorphous Al₂SiO₅": {"valence": -0.67, "conduction": 5.85}}, "r²SCAN": {"GaN": {"valence": 0.0, "conduction": 2.36}, "amorphous Al₂SiO₅": {"valence": -0.55, "conduction": 4.06}}, "G₀W₀ from HSE06, in the bulk crystal, on HSE06's scale, with no like correction to the defect's levels": {"known_error": "G₀W₀'s edges aren't shown to be better than the hybrids'. It has no vertex terms or vibrations, its gap of Si is 1.41 eV, or 26% over the 1.12 measured at room temperature, and a start from r²SCAN made seven crystals' gaps 6 to 15% narrower.", "GaN": {"valence": -0.8, "conduction": 3.11}}}, "lowest held charges as the Fermi level rises through the gap of GaN": {"HSE06": ["+2", "0"], "HISS": ["+2", "0"], "TASK": ["+2", "0"], "r²SCAN": ["+2"]}, "charge_transition_levels": [{"charges": "+2/+1", "eV": {"HSE06": 4.44, "HISS": 4.98, "TASK": 4.33, "r²SCAN": 3.79}, "against GaN": {"over the conduction edge": ["HSE06", "HISS", "TASK", "r²SCAN"]}, "in_HSE06": {"both_charges_can_be_the_lowest": false, "mass_weighted_distortion_angstrom_root_u": 14.6, "note": "The two charges differ in their bonds, so the distortion and any relaxation energy include that rebonding, which may have a barrier.", "from the edges of GaN, eV": {"over_valence": 4.44, "under_conduction": -1.23}, "from the edges of amorphous Al₂SiO₅, eV": {"over_valence": 5.28, "under_conduction": 0.44}, "at the fixed atoms of charge +1": {"vertical_level_eV": 0.02, "relaxation_energy_eV": 4.42}, "eV in a cell of twice the area": 4.26}}, {"charges": "+2/0", "eV": {"HSE06": 3.08, "HISS": 3.56, "TASK": 2.85, "r²SCAN": 2.53}, "against GaN": {"in the gap": ["HSE06", "HISS", "TASK"], "over the conduction edge": ["r²SCAN"]}, "in_HSE06": {"both_charges_can_be_the_lowest": true, "mass_weighted_distortion_angstrom_root_u": 19.0, "note": "The two charges differ in their bonds, so the distortion and any relaxation energy include that rebonding, which may have a barrier.", "from the edges of GaN, eV": {"over_valence": 3.08, "under_conduction": 0.13}, "from the edges of amorphous Al₂SiO₅, eV": {"over_valence": 3.91, "under_conduction": 1.8}, "eV in a cell of twice the area": 2.92}}, {"charges": "+1/0", "eV": {"HSE06": 1.72, "HISS": 2.15, "TASK": 1.37, "r²SCAN": 1.27}, "against GaN": {"in the gap": ["HSE06", "HISS", "TASK", "r²SCAN"]}, "in_HSE06": {"both_charges_can_be_the_lowest": false, "mass_weighted_distortion_angstrom_root_u": 10.5, "note": "The two charges differ in their bonds, so the distortion and any relaxation energy include that rebonding, which may have a barrier.", "from the edges of GaN, eV": {"over_valence": 1.72, "under_conduction": 1.49}, "from the edges of amorphous Al₂SiO₅, eV": {"over_valence": 2.55, "under_conduction": 3.16}, "at the fixed atoms of charge +1": {"vertical_level_eV": 3.53, "relaxation_energy_eV": 1.81}, "at the fixed atoms of charge 0": {"vertical_level_eV": -0.16, "relaxation_energy_eV": 1.88}, "eV in a cell of twice the area": 1.59}}], "U = E(q+1) + E(q−1) − 2E(q), in eV, by q": {"+1": {"HSE06": -2.72, "HISS": -2.83, "TASK": -2.96, "r²SCAN": -2.52}}, "charge_states": [{"charge": "+2", "formation_energy_eV": {"HSE06": 0.04, "HISS": -0.45, "r²SCAN": 1.38}, "in_HSE06": {"net_spin_moment_mu_B": 0, "atoms": [{"atom": "Si255", "bonds_angstrom": {"O201": 1.594, "O156": 1.606, "O161": 1.695, "O157": 1.715}, "bond_angles_degrees": [97.6, 101.2, 109.0, 113.4, 116.9, 119.1], "iao_charge": 1.75, "iao_charge_in_the_clean_stack": 1.77}, {"atom": "Al189", "bonds_angstrom": {"O155": 1.749, "O217": 1.771, "O152": 1.774, "O158": 1.86}, "bond_angles_degrees": [84.5, 99.1, 100.6, 101.5, 122.7, 132.9], "iao_charge": 1.4, "iao_charge_in_the_clean_stack": 1.34}, {"atom": "Al222", "bonds_angstrom": {"O263": 1.828, "O216": 1.88, "O248": 1.91, "O219": 1.951, "O217": 2.07}, "iao_charge": 1.39, "iao_charge_in_the_clean_stack": 1.36}, {"atom": "O154", "bonds_angstrom": {"Si238": 1.603, "Ga139": 1.847}, "bond_angles_degrees": [139.0], "iao_charge": -0.87, "iao_charge_in_the_clean_stack": -0.85}, {"atom": "Al235", "bonds_angstrom": {"O185": 1.698, "O153": 1.797, "O157": 1.873, "O203": 1.883}, "bond_angles_degrees": [103.6, 104.3, 106.9, 107.8, 110.2, 123.6], "iao_charge": 1.36, "iao_charge_in_the_clean_stack": 1.32}, {"atom": "O156", "bonds_angstrom": {"Si255": 1.606, "Ga141": 1.843}, "bond_angles_degrees": [114.8], "iao_charge": -0.85, "iao_charge_in_the_clean_stack": -0.82}, {"atom": "O161", "bonds_angstrom": {"Si255": 1.695, "Ga146": 1.887, "Al212": 1.965}, "bond_angles_degrees": [109.9, 119.6, 123.6], "iao_charge": -0.81, "iao_charge_in_the_clean_stack": -0.86}, {"atom": "Al265", "bonds_angstrom": {"O244": 1.711, "O201": 1.737, "O247": 1.801, "O245": 1.833}, "bond_angles_degrees": [99.1, 105.9, 107.9, 111.8, 114.5, 117.3], "iao_charge": 1.36, "iao_charge_in_the_clean_stack": 1.38}], "distances_across_the_defect_angstrom": {"Al189–Al222": 3.61, "Si255–Al189": 4.53, "Si255–Al222": 5.42}, "new_bonds_angstrom": {"O157–Si255": 1.71, "O158–Al189": 1.86, "O161–Si255": 1.69, "O217–Al222": 2.07, "O245–Al265": 1.83}, "broken_bonds_angstrom": {"O154–Al235": 2.68, "O156–Al189": 3.11, "O161–Al265": 3.02, "Al177–O190": 2.33, "Al178–O241": 2.47, "O183–Al234": 2.91, "O185–Si255": 2.9}, "largest_move_of_a_host_atom_angstrom": {"within 5 Å": 1.73, "beyond": 0.78}, "included_correction_for_periodic_images_eV": 0.36, "near_atoms_angstrom": {"O217": [-0.63, -2.09, -0.14], "Al222": [-0.69, -1.18, 1.72], "O185": [-1.22, 1.9, -0.04], "O216": [-0.11, 0.46, 2.45], "Al189": [-0.29, -1.7, -1.83], "Al178": [-1.36, 1.52, 1.62], "O248": [1.13, -1.76, 1.75], "O156": [0.51, 1.26, -2.39], "O197": [2.8, -0.81, -0.08], "O219": [-2.3, -0.09, 1.8], "Si199": [2.49, -0.82, 1.45], "O201": [1.52, 2.65, -0.23], "O155": [1.33, -1.41, -2.43], "O152": [-1.9, -1.21, -2.41], "Si255": [1.01, 2.64, -1.74], "O225": [2.51, 0.64, 2.08], "Al235": [-1.8, 3.05, -1.15], "O263": [-1.61, -2.66, 2.25], "O158": [-0.43, -3.54, -2.09], "O157": [-0.31, 3.67, -2.11], "O153": [-2.93, 2.29, -2.31], "Ga141": [0.43, 1.25, -4.24], "Al265": [2.54, 3.88, 0.44], "O161": [2.46, 3.11, -2.48], "Al212": [3.98, 2.26, -1.57], "O245": [2.64, 3.6, 2.25], "O203": [-2.89, 4.16, -0.1], "O247": [4.08, 3.83, -0.5], "O244": [2.01, 5.45, 0.0], "Ga146": [2.6, 3.56, -4.31], "O154": [-2.86, 5.16, -2.43], "Si238": [-3.38, 5.51, -0.96], "Ga139": [-3.49, 5.12, -4.16]}}, "change of HSE06's formation energy in a cell of twice the area, eV": 0.19, "higher_forms_without_the_electronic_search": {"r²SCAN": [{"eV_higher": 0.23, "net_spin_moment_mu_B": 0, "new_bonds_angstrom": {"O157–Si255": 1.69, "O217–Al222": 2.05}, "broken_bonds_angstrom": {"O183–Al234": 2.86, "Al184–O251": 2.54}}]}}, {"charge": "+1", "formation_energy_eV": {"HSE06": 4.48, "HISS": 4.53, "r²SCAN": 5.18}, "in_HSE06": {"net_spin_moment_mu_B": 1, "atoms": [{"atom": "Si255", "bonds_angstrom": {"O201": 1.569, "O185": 1.646, "O156": 1.651}, "bond_angles_degrees": [112.0, 115.7, 123.6], "iao_charge": 1.48, "iao_charge_in_the_clean_stack": 1.77}, {"atom": "Al189", "bonds_angstrom": {"O217": 1.783, "O155": 1.788, "O152": 1.808, "O156": 1.918}, "bond_angles_degrees": [89.9, 93.7, 97.9, 112.4, 130.9, 137.5], "iao_charge": 1.29, "iao_charge_in_the_clean_stack": 1.34}, {"atom": "Al222", "bonds_angstrom": {"O263": 1.77, "O216": 1.845, "O248": 1.897, "O219": 2.038, "O217": 2.128}, "iao_charge": 1.32, "iao_charge_in_the_clean_stack": 1.36}], "distances_across_the_defect_angstrom": {"Si255–Al189": 2.82, "Al189–Al222": 3.39, "Si255–Al222": 3.62}, "new_bonds_angstrom": {"O217–Al222": 2.13}, "largest_move_of_a_host_atom_angstrom": {"within 5 Å": 0.62, "beyond": 0.19}, "hirshfeld_spins": {"Si255": 0.41, "Al189": 0.09, "O156": 0.09, "O185": 0.07}, "hyperfine_couplings_MHz": [{"atom": "Si255", "isotope": "Si-29", "isotropic": -465.7, "principal_values": [-539.3, -429.1, -428.6]}, {"atom": "O156", "isotope": "O-17", "isotropic": -104.3, "principal_values": [-129.8, -92.3, -90.7]}, {"atom": "O185", "isotope": "O-17", "isotropic": -62.3, "principal_values": [-86.0, -50.9, -49.9]}, {"atom": "O201", "isotope": "O-17", "isotropic": -51.6, "principal_values": [-64.7, -45.4, -44.6]}], "localised_orbitals": [{"eV": 0.69, "spin": "up", "filling": 1.0, "share_on_the_near_atoms": 0.9, "largest_shares": {"Si255": 0.39, "O156": 0.1, "O185": 0.09, "Al189": 0.07}}, {"eV": 3.24, "spin": "down", "filling": 0.0, "share_on_the_near_atoms": 0.76, "largest_shares": {"Si255": 0.28, "Al189": 0.08, "O156": 0.08, "O185": 0.07}}], "included_correction_for_periodic_images_eV": 0.12, "near_atoms_angstrom": {"Si255": [0.24, 1.6, -0.71], "Al189": [-0.21, -1.0, -1.72], "Al222": [-0.6, -1.01, 1.65], "O217": [-0.6, -1.95, -0.26], "O156": [0.07, 0.84, -2.17], "O185": [-1.14, 2.21, -0.06], "O216": [-0.07, 0.54, 2.49], "O248": [1.16, -1.72, 1.72], "Al178": [-1.28, 1.74, 1.78], "O219": [-2.27, 0.15, 1.74], "O201": [1.5, 2.44, -0.31], "O197": [2.86, -0.78, -0.08], "Si199": [2.53, -0.81, 1.44], "O155": [1.39, -1.41, -2.39], "O152": [-1.87, -1.18, -2.42], "O225": [2.52, 0.63, 2.11], "O263": [-1.53, -2.39, 2.26]}}, "change of HSE06's formation energy in a cell of twice the area, eV": 0.01}, {"charge": "0", "formation_energy_eV": {"HSE06": 6.2, "HISS": 6.68, "r²SCAN": 6.45}, "in_HSE06": {"net_spin_moment_mu_B": 0, "atoms": [{"atom": "Si255", "bonds_angstrom": {"O201": 1.596, "O185": 1.703, "O156": 1.71}, "bond_angles_degrees": [105.4, 106.8, 113.3], "iao_charge": 1.25, "iao_charge_in_the_clean_stack": 1.77}, {"atom": "Al189", "bonds_angstrom": {"O217": 1.777, "O155": 1.816, "O152": 1.828, "O156": 1.894}, "bond_angles_degrees": [91.8, 92.6, 98.1, 106.0, 128.8, 146.4], "iao_charge": 1.21, "iao_charge_in_the_clean_stack": 1.34}, {"atom": "Al222", "bonds_angstrom": {"O263": 1.783, "O248": 1.8, "O216": 1.881, "O217": 2.013}, "bond_angles_degrees": [86.8, 93.9, 99.1, 101.9, 104.8, 158.4], "iao_charge": 1.17, "iao_charge_in_the_clean_stack": 1.36}, {"atom": "O154", "bonds_angstrom": {"Si238": 1.573, "Ga139": 1.805}, "bond_angles_degrees": [157.8], "iao_charge": -0.87, "iao_charge_in_the_clean_stack": -0.85}, {"atom": "Al235", "bonds_angstrom": {"O157": 1.708, "O153": 1.793, "O203": 1.821, "O185": 1.86}, "bond_angles_degrees": [98.9, 106.3, 110.4, 111.2, 111.5, 117.5], "iao_charge": 1.34, "iao_charge_in_the_clean_stack": 1.32}, {"atom": "Al174", "bonds_angstrom": {"O270": 1.659, "O266": 1.787, "O171": 1.869, "O250": 1.959}, "bond_angles_degrees": [84.6, 89.6, 111.9, 117.7, 118.5, 125.4], "iao_charge": 1.38, "iao_charge_in_the_clean_stack": 1.35}, {"atom": "O211", "bonds_angstrom": {"Si215": 1.615, "Al261": 1.738}, "bond_angles_degrees": [124.4], "iao_charge": -0.91, "iao_charge_in_the_clean_stack": -0.88}, {"atom": "O219", "bonds_angstrom": {"Al261": 1.691, "Al178": 1.81}, "bond_angles_degrees": [131.6], "iao_charge": -0.92, "iao_charge_in_the_clean_stack": -0.91}], "distances_across_the_defect_angstrom": {"Si255–Al189": 2.53, "Si255–Al222": 2.89, "Al189–Al222": 2.95}, "new_bonds_angstrom": {"Al206–O249": 2.11, "O217–Al222": 2.01, "Al231–O256": 2.17}, "broken_bonds_angstrom": {"O154–Al235": 2.78, "Al174–O211": 2.64, "O219–Al222": 2.8, "Al246–O260": 2.58}, "largest_move_of_a_host_atom_angstrom": {"within 5 Å": 0.48, "beyond": 0.52}, "localised_orbitals": [{"eV": 0.25, "spin": "both", "filling": 1.0, "share_on_the_near_atoms": 0.88, "largest_shares": {"Si255": 0.32, "Al222": 0.12, "O156": 0.1, "O216": 0.08}}], "included_correction_for_periodic_images_eV": 0.0, "near_atoms_angstrom": {"Si255": [0.31, 1.21, -0.52], "Al222": [-0.14, -1.01, 1.28], "Al189": [-0.18, -0.99, -1.67], "O217": [-0.51, -2.13, -0.35], "O185": [-1.1, 2.01, 0.01], "O156": [0.07, 0.83, -2.17], "O216": [-0.05, 0.53, 2.36], "O201": [1.49, 2.26, -0.28], "O248": [1.45, -1.78, 1.6], "Al178": [-1.43, 1.63, 1.84], "O155": [1.44, -1.45, -2.35], "Si199": [2.8, -0.82, 1.44], "O219": [-2.55, 0.22, 2.02], "O152": [-1.83, -1.23, -2.4], "O263": [-1.19, -2.14, 2.17], "O197": [3.25, -0.79, -0.06], "O225": [2.6, 0.6, 2.11], "Al235": [-1.78, 3.17, -1.28], "O153": [-2.97, 2.22, -2.23], "O157": [-0.54, 3.78, -2.28], "O266": [3.83, -1.68, 2.43], "Al261": [-4.05, 0.08, 2.78], "O203": [-2.63, 4.34, -0.18], "O250": [-4.35, -1.82, 2.82], "O211": [-5.48, 0.36, 1.82], "Si215": [-5.73, 1.67, 0.92], "Al174": [5.45, -2.22, 1.9], "O270": [5.68, -2.56, 0.29], "O154": [-3.18, 5.23, -2.5], "Si238": [-3.4, 5.6, -0.99], "O171": [5.34, -3.66, 3.09], "Ga139": [-3.53, 5.12, -4.27]}}, "change of HSE06's formation energy in a cell of twice the area, eV": -0.13}], "agreement_of_the_functionals": {"formation_energies_of_one_sign": "2 of 3"}, "run_times": ["r²SCAN relaxation in our DFT code, 15 runs (274 to 275 atoms): 105 to 1,779 s each on 16 vCPUs (AMD EPYC, AMD EPYC 9755, Intel Xeon).", "search of the defect's forms with the learned potential PET-MAD, 2 runs (274 atoms): 287 to 545 s each on 16 vCPUs (AMD EPYC).", "r²SCAN single point with a search for lower states in our DFT code, 4 runs (274 to 275 atoms): 134 to 1,343 s each on 16 vCPUs (AMD EPYC, Intel Xeon).", "r²SCAN rough single points on the proposed forms in our DFT code, 3 runs (274 atoms): 160 to 446 s each on 16 vCPUs (Intel Xeon).", "relaxations with a learned potential, and not DFT, 6 runs (274 atoms): 10 to 19 s each on one shared H100.", "HSE06 relaxation in our DFT code, 3 runs (274 to 275 atoms): 426 to 1,002 s each on 16 vCPUs (AMD EPYC).", "HSE06 single point with a search for lower states in our DFT code (275 atoms): 43 s on one H200.", "HSE06 relaxation in our DFT code (274 atoms): 730 s on 32 vCPUs (Intel Xeon).", "HSE06 single point with a search for lower states in our DFT code, 6 runs (274 atoms): 1,001 to 5,390 s each on 32 vCPUs (AMD EPYC, Intel Xeon).", "HISS single point with a search for lower states in our DFT code, 3 runs (274 atoms): 848 to 2,982 s each on 32 vCPUs (AMD EPYC, Intel Xeon).", "HISS single point with a search for lower states in our DFT code (275 atoms): 75 s on one H100.", "TASK single point with a search for lower states in our DFT code, 4 runs (274 to 275 atoms): 131 to 458 s each on 16 vCPUs (AMD EPYC, Intel Xeon).", "HSE06 relaxation in our DFT code (550 atoms): 34 s on one H200.", "HSE06 relaxation in our DFT code, 3 runs (549 atoms): 50 to 88 s each on one H100."]}